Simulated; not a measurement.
{"formula": "YPt2In7", "space_group": "I4/mmm", "property": "relaxed structure and formation energy", "method": {"name": "r²SCAN", "program": "our DFT code", "known_error": "On alloys and other crystals with few anions or none in our tests, it missed measured formation enthalpies by 0.05 eV per atom and volumes by 1.5% on average. Its competing phases and elements may have used any of our builds. Put on one zero, their energies agreed within 0.13 meV per atom in nine of ten, but about one magnetic run in fifty ended in another state."}, "notes": ["A learned potential took the relaxation's first steps, and DFT finished it. No distortion of lower symmetry was looked for, except any that an order of spins or orbitals brings, so the crystal may be unstable against one.", "The values with spin–orbit coupling rest on a further run, with no atom moved. All the others leave it out. In our tests on six compounds, our DFT code and VASP differed by 0.01 eV per atom on average in the coupling's effect on the formation energy.", "The hull is built from a list of measured and predicted phases of these elements, in the same method. Most of those were relaxed by a learned potential and then loosely by DFT, which in a few left the potential's cell as it was.", "In our tests the cohesive energies of 22 transition metals missed by 0.4 eV per atom on average, and a compound carries its elements' errors in proportion.", "The states at the Fermi level are averaged over about 0.1 eV.", "A label such as In1 counts that element's sites, in the structure's order.", "The formation energy is relative to hcp Y (ferromagnetic in r²SCAN, unlike the real metal; the moments lower that metal by about 40 meV per Y atom), fcc Pt and tetragonal In."], "structure": {"cell": {"a": 4.492, "c": 23.023}, "sites": [["Y", "2a", 0, 0, 0], ["Pt", "4e", 0, 0, 0.3189], ["In", "2b", 0, 0, 0.5], ["In", "4d", 0, 0.5, 0.25], ["In", "8g", 0, 0.5, 0.1082]], "relaxed_in": "r²SCAN", "before_relaxation": {"source": "a calculated one from the Alexandria database", "space_group": "I4/mmm", "cell": {"a": 4.535, "c": 23.191}, "sites": [["Y", "2a", 0, 0, 0], ["Pt", "4e", 0, 0, 0.3194], ["In", "2b", 0, 0, 0.5], ["In", "4d", 0, 0.5, 0.25], ["In", "8g", 0, 0.5, 0.1073]]}}, "values": {"formation_energy_eV_per_atom": -0.529, "energy_above_hull_meV_per_atom": 59, "cohesive_energy_eV_per_atom": 3.76, "band_gap_eV": 0.0, "states_at_fermi_level_per_eV_per_atom": 0.37, "unenhanced_sommerfeld_coefficient_mJ_per_K2_per_mol_of_atoms": 0.88, "density_g_per_cm3": 9.17, "volume_Å3_per_atom": 23.23, "magnetic_order": "none", "formation_energy_with_spin_orbit_eV_per_atom": -0.517, "band_gap_with_spin_orbit_eV": 0.0, "states_at_fermi_level_with_spin_orbit_per_eV_per_atom": 0.38, "dimensions_of_bonding": 3, "is_polar": false, "nearest_neighbours_Å": {"Pt–In": 2.75, "Y–In": 3.18}, "neighbours": {"Y": "12 In (4 at 3.18 and 8 at 3.35 Å) [cuboctahedron]", "Pt": "8 In (4 at 2.75 and 4 at 2.80 Å) [cube]", "In1": "4 Y at 3.18 Å and 8 In at 3.35 Å [cuboctahedron]", "In2": "4 Pt at 2.75 Å and 6 In (4 at 3.18 and 2 at 3.27 Å)", "In3": "2 Pt at 2.80 Å (106° apart), 7 In (4 at 3.18, 1 at 3.27 and 2 at 3.35 Å) and 2 Y at 3.35 Å"}, "lowest_mixture_of_other_formulas": [{"formula": "PtIn2", "space_group": "Fm-3m", "share_of_atoms": 0.6, "formation_energy_eV_per_atom": -0.608, "structure_is_from": "the Materials Project"}, {"formula": "YIn3", "space_group": "Pm-3m", "share_of_atoms": 0.4, "formation_energy_eV_per_atom": -0.528, "structure_is_from": "the Materials Project"}], "energy_above_that_mixture_meV_per_atom": 47}, "notes_on_the_results": {"notes": ["The crystal lies 59 meV per atom above another structure of this formula, one built by analogy with a form of CePt₂In₇, in space group I4/mmm too but with its atoms arranged differently. That structure has a formation energy of −0.588 eV per atom and 22.9 Å³ per atom, and is listed with 10 atoms in its primitive cell. On its own mesh of k-points, that structure's gap is zero in r²SCAN.", "No lower state came from starting with parallel spins."]}, "run_times": {"relaxation_and_ground_state": ["The learned potential PET-MAD, first guess at the structure, which DFT may not use (10 atoms): 12 s on 4 vCPUs (AMD EPYC).", "Our DFT code, r²SCAN single point, 5 runs (10 atoms): from 9 s (128 k-points, light settings) to 23 s (512 k-points) on 4 vCPUs (AMD EPYC), summing to 71 s.", "Our DFT code, r²SCAN relaxation (10 atoms, 243 k-points, 5 steps): 8 s on 16 vCPUs (AMD EPYC).", "Our DFT code, r²SCAN single point with band energies (10 atoms, 243 k-points, bands at 127 k-points): 11 s on 16 vCPUs (AMD EPYC).", "Our DFT code, r²SCAN single point with density of states (10 atoms, 147 k-points, 1,176-point k-mesh for the density of states): 10 s on 16 vCPUs (AMD EPYC).", "Our DFT code, r²SCAN+SOC single point with density of states (10 atoms, 147 k-points, 1,176-point k-mesh for the density of states): 24 s on 16 vCPUs (AMD EPYC).", "Together these used 20 vCPU-minutes."]}}